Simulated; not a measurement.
{"formula": "ScZrNiRu", "space_group": "Pmmm", "property": "plasma frequency and Fermi velocity", "method": {"name": "r²SCAN", "program": "The DFT code and BoltzTraP2 26.3.1", "known_error": "In our tests on 28 metals, its plasma frequencies missed the measured ones by 13% in the median and were mostly too high, most of all in the magnets Fe and FeSn, at 1.7 and 2.6 times the measured."}, "notes": ["BoltzTraP2 interpolated the bands from 1264 irreducible k-points. The sums over the Fermi surface are at 300 K, without spin–orbit coupling. The plasma frequency is Drude's, unscreened. All electrons are taken to have one mean free path λ, which isn't calculated. Correlations that make electrons heavier are left out."], "values": {"plasma_frequency_eV": 5.23, "rms_fermi_velocity_1e5_m_per_s": 5.19, "resistivity_times_mean_free_path_1e-16_ohm_m2": 9.85, "lowest_plasma_frequency_eV": 5.09, "highest_plasma_frequency_eV": 5.32, "resistivity_times_mean_free_path_along_best_axis_1e-16_ohm_m2": 8.88, "resistivity_times_mean_free_path_along_worst_axis_1e-16_ohm_m2": 11.5}, "structure": {"cell": {"a": 3.225, "b": 4.496, "c": 4.537}, "sites": [["Sc", "1a", 0, 0, 0], ["Zr", "1g", 0, 0.5, 0.5], ["Ni", "1f", 0.5, 0.5, 0], ["Ru", "1d", 0.5, 0, 0.5]], "relaxed_in": "r²SCAN", "starting_structure": "a calculated one from the Alexandria database"}, "ground_state": {"method": "r²SCAN", "program": "dft", "energy_above_hull_meV_per_atom": 53, "magnetic_order": "none"}, "notes_on_the_results": {"notes": ["The plasma frequency is 5.32 eV along c, 5.28 along b and 5.09 along a, with a root mean square of 5.23. On their own k-mesh, these sums have 0.64 states per eV and atom at the Fermi level.", "The resistivity times λ is 8.88 × 10⁻¹⁶ Ω m² along c, 9.52 along b and 11.5 along a, with a harmonic mean of 9.85."]}, "run_times": {"this_property": ["r²SCAN single point with band energies, 4 runs (4 atoms, 648 k-points): from 9 s (bands at 200 k-points) to 16 s (bands at 320 k-points) on 4 vCPUs (AMD EPYC), summing to 50 s.", "r²SCAN single point with band energies (4 atoms, 648 k-points, bands at 1,264 k-points): 7 s on 16 vCPUs (AMD EPYC).", "BoltzTraP2, band interpolation and Boltzmann transport, 3 runs (4 atoms, 5 bands): from 8 s (200 irreducible k-points) to 18 s (1,264 irreducible k-points) on 4 vCPUs (Intel Xeon), summing to 35 s.", "Together these used 7.5 vCPU-minutes."]}}